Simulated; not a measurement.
{"formula": "MoCo2Ir", "space_group": "Cmcm", "property": "altermagnetism and spin splitting", "method": {"name": "r²SCAN", "program": "dft", "known_error": "Its classing of a given order agreed with a second analysis for all 137 antiferromagnets in our tests, so it is as sure as the calculated order and structure."}, "notes": ["The values leave out spin–orbit coupling.", "The remaining notes are on the crystal's structure and ground state.", "r²SCAN puts the magnetic metals Cr, Fe and Co too low in energy beside many of their compounds, so one that has been made can seem unstable, most of all where that element is among its competing phases.", "r²SCAN can give a metal moments that are too large, or that the real one lacks, and can choose the wrong order."], "values": {"is_altermagnet": false, "largest_spin_moment_within_a_sphere_μB": 1.36, "best_other_order_less_best_altermagnet_meV_per_magnetic_atom": -115}, "structure": {"cell": {"a": 5.336, "b": 8.961, "c": 4.216}, "sites": [["Mo", "4c", 0, 0.1633, 0.25], ["Co", "8g", 0.2454, 0.9212, 0.25], ["Ir", "4c", 0, 0.6621, 0.25]], "relaxed_in": "r²SCAN", "starting_structure": "a calculated one from the Open Quantum Materials Database"}, "ground_state": {"method": "r²SCAN", "program": "dft", "energy_above_hull_meV_per_atom": 84, "magnetic_order": "antiferromagnetic"}, "notes_on_the_results": {"notes": ["In the calculated order, spins are parallel out to 3.65 Å, and opposed in half of the Co–Co pairs at 3.72 Å and in none at 4.22 Å. The real crystal's pattern can be another.", "It isn't an altermagnet, since a translation takes one spin's atoms to the other's, which makes the two spins' bands the same at every k-point. Of the orders that were searched, the best altermagnet lies 115 meV per Co higher. That compares the best order of each sort on the structure and k-points of the search's rougher runs, and so leaves out what each gains by relaxing."]}}